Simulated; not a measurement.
{"formula": "YCo12B6", "space_group": "R-3m", "property": "surface energy and work function", "of": {"face": "(0 2 -2 1)", "terminations": ["Y, with 2 Co at 0.66 Å beneath it as cut", "2 Co, with Co2B at 0.15 Å beneath it as cut"]}, "method": {"name": "r²SCAN on a slab", "program": "dft", "known_error": "In our r²SCAN tests on four faces of Fe and Ni, work functions were 0.25 to 1.0 eV too low, and Fe's mean surface energy matched measurement; other magnets' are untested."}, "notes": ["The slab was started in the crystal's magnetic order, and no other was tried at the face.", "The surface stress is rough: in our test on one face of a metal, it went from 0.8 to 1.9 N/m with the mesh and the thickness.", "The moments are sizes, for each element's outermost atoms, however deep those lie. Each is within a sphere whose radius is about 0.4 of its atom's shortest bond, so a change in that bond at the face changes the value by that alone.", "The cut breaks 32.5 Co–Co (2.46 to 2.51 Å), 19.1 Co–B (2.01 to 2.11 Å), 17.2 Y–Co (3.07 to 3.21 Å) and 5.7 Y–B (3.00 Å) bonds per nm², for the two new faces together.", "The slab's two sides differ, so its energy and stress are their means, and any pair of numbers is in the order of the terminations.", "The slab is bare and stoichiometric. A learned potential (PET-OMat) chose its cut and starting positions, from which r²SCAN relaxed it, with its middle held. A reconstruction may have been missed, and no other thickness was tried.", "The remaining notes are on the crystal's structure and ground state.", "r²SCAN puts the magnetic metals Cr, Fe and Co too low in energy beside many of their compounds, so one that has been made can seem unstable, most of all where that element is among its competing phases.", "r²SCAN can give a metal moments that are too large, or that the real one lacks, and can choose the wrong order."], "values": {"mean_surface_energy_J_per_m2": 2.42, "work_function_eV": [3.83, 4.81], "mean_tensile_surface_stress_averaged_over_directions_N_per_m": 1.8, "outer_atoms_move_out_from_slab_middle_A": [{"Y": -0.33}, {"Co": -0.07}], "moment_within_spheres_of_topmost_atoms_μB": [{"Co": 1.77}, {"Co": 1.82}], "their_moment_within_spheres_in_the_crystal_μB": [{"Co": 1.35}, {"Co": 1.35}]}, "structure": {"cell": {"a": 9.342, "c": 7.358}, "sites": [["Y", "3a", 0, 0, 0], ["Co", "18g", 0.3674, 0, 0.5], ["Co", "18h", 0.0907, 0.9093, 0.3671], ["B", "18h", 0.1493, 0.8507, 0.6199]], "relaxed_in": "r²SCAN", "starting_structure": "a calculated one from the Materials Project", "slab": {"atoms": 57, "thickness_A": 10.6, "surface_cell": {"a": 7.29, "b": 7.29, "gamma": 100.3}}}, "ground_state": {"method": "r²SCAN", "program": "dft", "energy_above_hull_meV_per_atom": 22, "magnetic_order": "ferromagnetic"}, "run_times": {"this_property": ["The learned potential PET-OMat, first guess at the structure, which DFT may not use (19 atoms): 11 s on 4 vCPUs (Intel Xeon).", "The learned potential PET-OMat, screening and relaxations of candidate slabs, 4 runs: from 61 s (at most 96 atoms, 1 face) to 4.9 min (at most 96 atoms, 10 faces) on 16 vCPUs (AMD EPYC), summing to 11 min.", "r²SCAN relaxation in a fixed cell, 4 runs (spin-polarised, cell with vacuum): from 3.4 min (57 atoms, 25 k-points, 7 steps) to 6.3 min (57 atoms, 35 k-points, 7 steps) on 16 vCPUs (AMD EPYC), summing to 19 min.", "r²SCAN single point, 8 runs (spin-polarised): from 84 s (19 atoms, 1,200 k-points) to 5.6 min (57 atoms, 80 k-points, cell with vacuum) on 16 vCPUs (AMD EPYC), summing to 27 min.", "Together these used 15 vCPU-hours.", "These runs were for 4 cuts of its faces together."]}}